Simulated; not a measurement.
{"formula": "CaPtIrO6", "space_group": "P-31c", "property": "orbital make-up of the electronic states", "method": {"name": "r²SCAN, with Löwdin's projections of the states", "program": "our DFT code", "known_error": "In our tests on 61 crystals, our DFT code and VASP agreed within 0.05 eV on a centre and 1 point on a share nine times in ten, but another choice of orbitals often changes a share by 10 to 60% of itself, and typically moves a centre by 0.1 eV, or by 0.3 for an early metal's d and 0.7 for a metal's p."}, "notes": ["Our DFT code projects the states on free atoms' orbitals, made orthogonal by Löwdin's method, and our own script averages over energy, so counts and shares are approximate.", "A shell's centre is the mean energy of the middle 80% of its filled states, over all its element's atoms, and its marks are the means around their 10% and 90% points. Its count includes its share of the bonds, so a formally empty shell has one too.", "What a shell has below the lowest energy that is counted, as in the 2s bands of N, O and F, is left out, so its count can be short.", "Energies are from the valence-band top, and states are counted down to −12 eV. A shell may have gaps between its marks, so its centre is a mean and needn't be a level. Weight in a distant band can pull a mark far out, and the centre too.", "The shares of the highest filled and the lowest empty state are means over any states that are degenerate with them. Those within 0.3 eV can differ, since a flatter band nearby can outweigh that state.", "The rest of the states lies in shells that aren't named, such as most elements' outer s, or in no orbital, as between the atoms. Most metals' empty p shells aren't projected on, so their neighbours' counts and shares take in part of that weight.", "The empty d shell of Ca is projected on for the shares, and not for the counts.", "The d shell of Ca is wide enough to take in part of the neighbours' states, so its weight in the filled states can be too high.", "These states are calculated without spin–orbit coupling, which would split Ir 5d and Pt 5d.", "The remaining notes are on the crystal's structure and ground state.", "The magnetic orders were compared without spin–orbit coupling, which is strong on Ir, and can change which is lowest.", "r²SCAN can choose the wrong magnetic order, or give one to a crystal that really has none."], "caution": "The crystal's structure or ground state is in some doubt; see the notes after the results.", "values": {"filled_shells": {"Pt 5d": {"electrons_per_atom": 7.5, "centre_eV": -4.0, "lower_mark_eV": -7.0, "upper_mark_eV": -0.5}, "Ir 5d": {"electrons_per_atom": 6.2, "centre_eV": -4.74, "lower_mark_eV": -7.2, "upper_mark_eV": -0.6}, "O 2p": {"electrons_per_atom": 4.9, "centre_eV": -3.63, "lower_mark_eV": -6.8, "upper_mark_eV": -0.8}}, "shares_within_0.3_eV_of_the_valence_band_top_percent": {"O 2p": 60, "Pt 5d": 22, "Ir 5d": 16, "Ca 3d": 1, "the rest": 2}, "shares_within_0.3_eV_of_the_conduction_band_bottom_percent": {"O 2p": 45, "Ir 5d": 43, "Pt 5d": 7, "Ca 3d": 2, "the rest": 4}, "shares_of_the_highest_filled_state_percent": {"O 2p": 61, "Pt 5d": 19, "Ir 5d": 18, "Ca 3d": 1, "the rest": 2}, "shares_of_the_lowest_empty_state_percent": {"Ir 5d": 41, "O 2p": 40, "Pt 5d": 8, "Ca 3d": 2, "the rest": 8}}, "structure": {"cell": {"a": 5.213, "c": 9.876}, "sites": [["Ca", "2b", 0, 0, 0], ["Pt", "2c", "1/3", "2/3", 0.25], ["Ir", "2d", "2/3", "1/3", 0.25], ["O", "12i", 0.0083, 0.3682, 0.6434]], "relaxed_in": "r²SCAN", "starting_structure": "a calculated one from the Alexandria database"}, "ground_state": {"method": "r²SCAN", "program": "our DFT code", "energy_above_hull_meV_per_atom": 11, "magnetic_order": "antiferromagnetic"}, "notes_on_the_results": {"notes": ["The remaining notes are on the crystal's structure and ground state.", "Without a U, the gap in r²SCAN of a compound with moments on an open d shell can be several times too narrow."]}, "run_times": {"this_property": ["Our DFT code, r²SCAN single point with density of states, 2 runs (18 atoms, 147 k-points, 864-point k-mesh for the density of states, spin-polarised): 61 to 65 s each on 16 vCPUs (AMD EPYC).", "Of these, the runs added for the analysis of the shells (methods run: r²SCAN) used 17 vCPU-minutes.", "Of these, the runs added for the analysis of the band edges (methods run: r²SCAN) used 16 vCPU-minutes.", "A calculation may also rest on runs that weren't added for it."]}}